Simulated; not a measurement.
{"material": "amorphous Ba₀.₉Hf₀.₁O₁.₁ on InAlAs₂", "family": "amorphous insulators on silicon, germanium and other cubic channels", "design": {"channel": "InAlAs2", "host": "Ba", "guest": "Hf", "share": 0.1, "nitrogen": 0}, "what": "one periodic stack of amorphous Ba₀.₉Hf₀.₁O₁.₁ and InAlAs₂(001), with two interfaces", "formula": "Al24Ba53Hf6In24As40O77", "method": "A stack is periodic, with two abrupt interfaces on InAlAs₂(001), and has no native oxide, interlayer, hydrogen or fixed charge. Both of the channel's faces end in Al and In. The insulator has just enough extra anions to take the electrons of the faces' cut bonds. The channel is an unstrained, ordered cell of eight atoms, and not a random alloy. The insulator was melted and quenched between the faces by the learned potential PET-MAD, with every mass set to 25 u, under restraints that keep the channel whole, its back bonds free of anions, the anions apart and the film unpolarised. Then r²SCAN relaxed it for up to about eight steps at one k-point, with the channel's inner planes held, and lined up the two sides by the potentials at their atoms. The insulator's edges are medians over 6 cells of the glass alone, which PET-MAD quenched and r²SCAN relaxed. They are from PBE0 with 1/ε∞ of exact exchange, in one snapshot of PET-MAD's zero-point and 300 K vibrations. The channel's edges are HSE06's at r²SCAN's lattice, with the valence edge raised as spin–orbit coupling raises r²SCAN's. The code is our DFT code, but for the channel's lattice and spin–orbit shift and the glass's ε∞, which are VASP's.", "check_against_measurements": {"summary": "This method failed its check, against internal photoemission from one group on 12 channels and photoemission from seven groups on silicon. Between channels, a change in the insulator's conduction edge over the channel's valence edge was 0.68 eV off (root mean square), where 0.5 was allowed and predicting no change gives 0.70. A change of insulator was 0.69 eV off for electrons, against 0.64, and 0.87 for holes, against 0.92. Without silica, both were about twice as far off as predicting no change. Against internal photoemission, the conduction edges of insulators other than silica lay 0.5 eV too low on silicon, on average, and 0.5 eV too high on germanium. Barriers for holes were 0.7 eV too high on average, and Al₂O₃'s and HfO₂'s on silicon 0.9 to 2.3 eV too high. Nine of the alloy channels weren't compared, SiGe among them. The channel's gap, which the barrier for electrons subtracts, is unchecked, as are the density, the permittivity and the bonds.", "properties": {}}, "caveats": ["The potential feels no long-range field, and it sets where the ions near the interface end up, and so the interface's dipole. Melting eight pairs again in r²SCAN moved their mean barriers by up to 0.7 eV, and the standard errors leave that out.", "A stack has a gap if r²SCAN gives it over 0.3 eV at its one k-point. The others are averaged in, and the mean is unsound if they are the majority.", "By our own rule, a cell is partly crystallised if its cations' strongest Bragg peak is over half a perfect crystal's. Glassy ones have 0.15 to 0.4 of it, and some lie between.", "The hybrid's gaps of these glasses can miss those of real films by about 2 eV either way. Silica's is 9.9 eV against a measured 8.9 (Afanas'ev and Stesmans, 2000)."], "this_stack": {"electron_barrier_ev": 0.657, "hole_barrier_ev": 2.085, "r2scan_gap_at_one_k_point_ev": 1.75}, "mean_of_all_stacks": {"electron_barrier_ev": 1.014, "hole_barrier_ev": 1.727, "percent_with_a_gap": 100.0}, "partly_crystallised": false, "strongest_bragg_peak_of_the_cations": 0.32, "mean_atom_of_the_channel_faces": {"bonds_to_insulator_anions": 2.0, "bonds_to_insulator_cations": 0.0, "bonds_along_the_face": 0.0, "share_with_under_four_bonds": 0.0}, "largest_force_left_ev_angstrom": 0.215, "quench_ps": 13.8, "structure_from_learned_potential": {"lattice_angstrom": [[11.771, 0.0, 0.0], [0.0, 11.771, 0.0], [0.0, 0.0, 38.747]], "sites_fractional": [["Al", 0.9806, 0.9896, 0.3774], ["In", 0.276, 0.2881, 0.3869], ["Al", 0.0318, 0.5138, 0.3862], ["In", 0.2438, 0.7237, 0.3799], ["Al", 0.5314, 0.0178, 0.3799], ["In", 0.7419, 0.2432, 0.3763], ["Al", 0.4904, 0.4975, 0.3842], ["In", 0.7621, 0.764, 0.381], ["As", 0.1208, 0.3757, 0.3454], ["As", 0.3878, 0.134, 0.3458], ["As", 0.1197, 0.8718, 0.3433], ["As", 0.3903, 0.6214, 0.3417], ["As", 0.6098, 0.3802, 0.343], ["As", 0.8934, 0.1347, 0.3404], ["As", 0.6117, 0.8679, 0.3425], ["As", 0.8935, 0.6231, 0.346], ["Al", 0.0076, 0.2562, 0.3036], ["In", 0.2537, 0.0043, 0.3054], ["Al", 0.0003, 0.7495, 0.3047], ["In", 0.2503, 0.4996, 0.3041], ["Al", 0.5, 0.2517, 0.3043], ["In", 0.7505, 0.0002, 0.3049], ["Al", 0.4991, 0.7486, 0.3035], ["In", 0.7529, 0.5035, 0.3057], ["As", 0.1142, 0.125, 0.2658], ["As", 0.3858, 0.375, 0.2658], ["As", 0.1142, 0.625, 0.2658], ["As", 0.3858, 0.875, 0.2658], ["As", 0.6142, 0.125, 0.2658], ["As", 0.8858, 0.375, 0.2658], ["As", 0.6142, 0.625, 0.2658], ["As", 0.8858, 0.875, 0.2658], ["Al", 0.0, 0.0, 0.2278], ["In", 0.25, 0.25, 0.2278], ["Al", 0.0, 0.5, 0.2278], ["In", 0.25, 0.75, 0.2278], ["Al", 0.5, 0.0, 0.2278], ["In", 0.75, 0.25, 0.2278], ["Al", 0.5, 0.5, 0.2278], ["In", 0.75, 0.75, 0.2278], ["As", 0.1142, 0.375, 0.1899], ["As", 0.3858, 0.125, 0.1899], ["As", 0.1142, 0.875, 0.1899], ["As", 0.3858, 0.625, 0.1899], ["As", 0.6142, 0.375, 0.1899], ["As", 0.8858, 0.125, 0.1899], ["As", 0.6142, 0.875, 0.1899], ["As", 0.8858, 0.625, 0.1899], ["Al", 0.0, 0.25, 0.1519], ["In", 0.25, 0.0, 0.1519], ["Al", 0.0, 0.75, 0.1519], ["In", 0.25, 0.5, 0.1519], ["Al", 0.5, 0.25, 0.1519], ["In", 0.75, 0.0, 0.1519], ["Al", 0.5, 0.75, 0.1519], ["In", 0.75, 0.5, 0.1519], ["As", 0.1142, 0.125, 0.1139], ["As", 0.3858, 0.375, 0.1139], ["As", 0.1142, 0.625, 0.1139], ["As", 0.3858, 0.875, 0.1139], ["As", 0.6142, 0.125, 0.1139], ["As", 0.8858, 0.375, 0.1139], ["As", 0.6142, 0.625, 0.1139], ["As", 0.8858, 0.875, 0.1139], ["Al", 0.0013, 0.9964, 0.0751], ["In", 0.2537, 0.2472, 0.0762], ["Al", 0.9996, 0.4992, 0.0773], ["In", 0.2499, 0.7523, 0.0741], ["Al", 0.4954, 0.0026, 0.0762], ["In", 0.7547, 0.2474, 0.0756], ["Al", 0.5019, 0.4988, 0.0761], ["In", 0.7477, 0.7532, 0.0747], ["As", 0.1077, 0.3669, 0.041], ["As", 0.3911, 0.1301, 0.0355], ["As", 0.1141, 0.8768, 0.0338], ["As", 0.3892, 0.6203, 0.0368], ["As", 0.621, 0.3764, 0.0382], ["As", 0.8885, 0.1207, 0.0362], ["As", 0.6001, 0.8757, 0.0381], ["As", 0.8913, 0.6242, 0.0393], ["Al", 0.0203, 0.2367, 0.9986], ["In", 0.2386, 0.0271, 0.9982], ["Al", 0.0191, 0.7187, 0.9983], ["In", 0.2353, 0.4993, 0.0063], ["Al", 0.5284, 0.2423, 0.9984], ["In", 0.7262, 0.0148, 0.0034], ["Al", 0.5238, 0.7218, 0.9982], ["In", 0.748, 0.5117, 0.0015], ["O", 0.7526, 0.7016, 0.7701], ["Ba", 0.3204, 0.854, 0.6323], ["O", 0.1116, 0.9568, 0.6357], ["Ba", 0.4083, 0.8198, 0.731], ["Ba", 0.5239, 0.7714, 0.4439], ["O", 0.4757, 0.7619, 0.9578], ["O", 0.4852, 0.7237, 0.7894], ["O", 0.3322, 0.6272, 0.7176], ["O", 0.4055, 0.1179, 0.828], ["O", 0.1118, 0.8335, 0.7317], ["Ba", 0.486, 0.6727, 0.8929], ["Ba", 0.306, 0.5623, 0.4585], ["O", 0.2098, 0.4829, 0.5159], ["O", 0.2553, 0.2193, 0.4362], ["Ba", 0.767, 0.5059, 0.4367], ["Ba", 0.014, 0.006, 0.5232], ["Ba", 0.7906, 0.9334, 0.7687], ["O", 0.1064, 0.2622, 0.8313], ["Ba", 0.056, 0.0092, 0.6947], ["O", 0.1838, 0.4967, 0.8111], ["O", 0.2254, 0.7621, 0.8823], ["O", 0.1268, 0.6124, 0.4024], ["O", 0.6866, 0.5638, 0.6708], ["Hf", 0.7935, 0.1581, 0.7023], ["Ba", 0.2596, 0.0001, 0.4182], ["Ba", 0.7627, 0.5711, 0.6059], ["Ba", 0.4582, 0.5653, 0.66], ["O", 0.8937, 0.125, 0.4868], ["Hf", 0.6268, 0.6416, 0.7987], ["O", 0.2846, 0.7786, 0.4292], ["Ba", 0.3237, 0.3212, 0.8443], ["Ba", 0.6219, 0.4702, 0.5215], ["Ba", 0.9268, 0.3563, 0.552], ["O", 0.0845, 0.7683, 0.8053], ["Ba", 0.4283, 0.6532, 0.5558], ["Ba", 0.9236, 0.1289, 0.8414], ["O", 0.2478, 0.4439, 0.9561], ["Ba", 0.9736, 0.977, 0.9505], ["O", 0.247, 0.6575, 0.6331], ["O", 0.4682, 0.6332, 0.4929], ["O", 0.8113, 0.7807, 0.6322], ["Ba", 0.7628, 0.0078, 0.4415], ["Hf", 0.0678, 0.4309, 0.8424], ["O", 0.6519, 0.6626, 0.8485], ["Ba", 0.7611, 0.2937, 0.9391], ["O", 0.1123, 0.1372, 0.9811], ["O", 0.7132, 0.0616, 0.8149], ["Ba", 0.0789, 0.2944, 0.7616], ["O", 0.7316, 0.3613, 0.5718], ["O", 0.3164, 0.2248, 0.9055], ["O", 0.8755, 0.2978, 0.8842], ["O", 0.9645, 0.4491, 0.4196], ["O", 0.0409, 0.4814, 0.7215], ["O", 0.97, 0.1598, 0.573], ["Hf", 0.1184, 0.9114, 0.7771], ["Ba", 0.1624, 0.1449, 0.5998], ["O", 0.2705, 0.9286, 0.8036], ["Ba", 0.2758, 0.6963, 0.8227], ["O", 0.8209, 0.5035, 0.5016], ["Ba", 0.7624, 0.7845, 0.5132], ["Ba", 0.989, 0.7907, 0.6004], ["O", 0.7948, 0.5059, 0.9497], ["Ba", 0.7882, 0.4633, 0.8531], ["O", 0.6404, 0.9562, 0.4957], ["Ba", 0.0185, 0.7835, 0.8673], ["O", 0.749, 0.226, 0.6589], ["O", 0.9677, 0.7609, 0.9579], ["O", 0.3469, 0.2534, 0.7668], ["Ba", 0.2111, 0.4881, 0.5936], ["O", 0.8174, 0.9936, 0.7025], ["Ba", 0.1475, 0.6496, 0.6919], ["O", 0.448, 0.4631, 0.5993], ["O", 0.28, 0.9627, 0.9503], ["O", 0.6762, 0.2071, 0.7355], ["O", 0.1264, 0.6258, 0.9875], ["O", 0.9773, 0.9907, 0.7888], ["Hf", 0.3309, 0.0882, 0.7817], ["O", 0.6192, 0.0873, 0.5812], ["Ba", 0.6377, 0.865, 0.5958], ["O", 0.0411, 0.0307, 0.4159], ["O", 0.5236, 0.265, 0.4998], ["Ba", 0.0944, 0.2207, 0.9119], ["Ba", 0.9831, 0.2383, 0.4383], ["Ba", 0.9749, 0.6047, 0.7723], ["Ba", 0.004, 0.7843, 0.4338], ["Ba", 0.2551, 0.7527, 0.9472], ["O", 0.3956, 0.4063, 0.4054], ["O", 0.9342, 0.4211, 0.8061], ["O", 0.2577, 0.1214, 0.5411], ["O", 0.1239, 0.3351, 0.6289], ["O", 0.9585, 0.3009, 0.9637], ["O", 0.5052, 0.8143, 0.6733], ["Ba", 0.3829, 0.4766, 0.7573], ["Ba", 0.5994, 0.2217, 0.7961], ["O", 0.5642, 0.5746, 0.4137], ["O", 0.6448, 0.1029, 0.3906], ["O", 0.423, 0.8563, 0.5778], ["O", 0.7533, 0.2767, 0.4285], ["O", 0.7595, 0.7516, 0.4351], ["Ba", 0.7083, 0.1472, 0.522], ["Ba", 0.0173, 0.5945, 0.5141], ["Hf", 0.3651, 0.3636, 0.9291], ["O", 0.9815, 0.5667, 0.5801], ["O", 0.6262, 0.1458, 0.9824], ["O", 0.4733, 0.9844, 0.4193], ["Ba", 0.0234, 0.5023, 0.9341], ["Ba", 0.7142, 0.7733, 0.6864], ["Ba", 0.2743, 0.9929, 0.8776], ["O", 0.8535, 0.9136, 0.5626], ["O", 0.1553, 0.4096, 0.8865], ["Ba", 0.2989, 0.2836, 0.5036], ["O", 0.4324, 0.4578, 0.8931], ["O", 0.1859, 0.0627, 0.7528], ["O", 0.4753, 0.8934, 0.8857], ["Ba", 0.5055, 0.9807, 0.9435], ["O", 0.6041, 0.4789, 0.7883], ["O", 0.6436, 0.6747, 0.5629], ["Ba", 0.7572, 0.7299, 0.9421], ["Ba", 0.4715, 0.1952, 0.7085], ["Ba", 0.4485, 0.0143, 0.5366], ["O", 0.9717, 0.561, 0.8669], ["Ba", 0.9725, 0.3825, 0.6655], ["Ba", 0.5409, 0.9315, 0.8278], ["Ba", 0.5836, 0.2886, 0.6084], ["O", 0.4956, 0.3953, 0.7077], ["O", 0.0318, 0.0044, 0.8887], ["O", 0.8716, 0.9013, 0.3897], ["O", 0.7563, 0.9419, 0.9556], ["Ba", 0.8316, 0.069, 0.6083], ["Ba", 0.5243, 0.2336, 0.4367], ["O", 0.4633, 0.0331, 0.7572], ["Ba", 0.6956, 0.4433, 0.7211], ["O", 0.9841, 0.7984, 0.4956], ["O", 0.4799, 0.3171, 0.9633], ["O", 0.9464, 0.2168, 0.7107], ["O", 0.6502, 0.6543, 0.9923]]}, "structure_after_r2scan": {"lattice_angstrom": [[11.771, 0.0, 0.0], [0.0, 11.771, 0.0], [0.0, 0.0, 38.747]], "sites_fractional": [["Al", 0.9805, 0.988, 0.3776], ["In", 0.2743, 0.2894, 0.3857], ["Al", 0.0303, 0.5126, 0.3843], ["In", 0.2408, 0.7297, 0.3803], ["Al", 0.5215, 0.0168, 0.3778], ["In", 0.7349, 0.2396, 0.3748], ["Al", 0.4913, 0.5012, 0.3809], ["In", 0.7592, 0.7619, 0.3807], ["As", 0.119, 0.374, 0.3442], ["As", 0.383, 0.1359, 0.3443], ["As", 0.1173, 0.8724, 0.3427], ["As", 0.3862, 0.6276, 0.341], ["As", 0.6079, 0.3789, 0.3408], ["As", 0.8918, 0.1334, 0.3405], ["As", 0.6111, 0.8678, 0.3418], ["As", 0.8911, 0.6229, 0.3452], ["Al", 0.0058, 0.2545, 0.3036], ["In", 0.2522, 0.0033, 0.3054], ["Al", 0.9999, 0.749, 0.3049], ["In", 0.2499, 0.4998, 0.3043], ["Al", 0.4987, 0.2503, 0.3037], ["In", 0.7501, 0.999, 0.3053], ["Al", 0.499, 0.7493, 0.3032], ["In", 0.7528, 0.5028, 0.3054], ["As", 0.1142, 0.125, 0.2658], ["As", 0.3858, 0.375, 0.2658], ["As", 0.1142, 0.625, 0.2658], ["As", 0.3858, 0.875, 0.2658], ["As", 0.6142, 0.125, 0.2658], ["As", 0.8858, 0.375, 0.2658], ["As", 0.6142, 0.625, 0.2658], ["As", 0.8858, 0.875, 0.2658], ["Al", 0.0, 0.0, 0.2278], ["In", 0.25, 0.25, 0.2278], ["Al", 0.0, 0.5, 0.2278], ["In", 0.25, 0.75, 0.2278], ["Al", 0.5, 0.0, 0.2278], ["In", 0.75, 0.25, 0.2278], ["Al", 0.5, 0.5, 0.2278], ["In", 0.75, 0.75, 0.2278], ["As", 0.1142, 0.375, 0.1899], ["As", 0.3858, 0.125, 0.1899], ["As", 0.1142, 0.875, 0.1899], ["As", 0.3858, 0.625, 0.1899], ["As", 0.6142, 0.375, 0.1899], ["As", 0.8858, 0.125, 0.1899], ["As", 0.6142, 0.875, 0.1899], ["As", 0.8858, 0.625, 0.1899], ["Al", 0.0, 0.25, 0.1519], ["In", 0.25, 0.0, 0.1519], ["Al", 0.0, 0.75, 0.1519], ["In", 0.25, 0.5, 0.1519], ["Al", 0.5, 0.25, 0.1519], ["In", 0.75, 0.0, 0.1519], ["Al", 0.5, 0.75, 0.1519], ["In", 0.75, 0.5, 0.1519], ["As", 0.1142, 0.125, 0.1139], ["As", 0.3858, 0.375, 0.1139], ["As", 0.1142, 0.625, 0.1139], ["As", 0.3858, 0.875, 0.1139], ["As", 0.6142, 0.125, 0.1139], ["As", 0.8858, 0.375, 0.1139], ["As", 0.6142, 0.625, 0.1139], ["As", 0.8858, 0.875, 0.1139], ["Al", 0.9985, 0.9984, 0.0747], ["In", 0.2522, 0.2484, 0.0763], ["Al", 0.9981, 0.5001, 0.077], ["In", 0.2493, 0.7521, 0.0745], ["Al", 0.4947, 0.0031, 0.0757], ["In", 0.7522, 0.249, 0.0755], ["Al", 0.5015, 0.4986, 0.0754], ["In", 0.7466, 0.7539, 0.0751], ["As", 0.1064, 0.3677, 0.0409], ["As", 0.3867, 0.1297, 0.035], ["As", 0.1115, 0.8762, 0.0343], ["As", 0.3861, 0.6202, 0.0367], ["As", 0.617, 0.3736, 0.0367], ["As", 0.8834, 0.1219, 0.0356], ["As", 0.5999, 0.8748, 0.038], ["As", 0.8861, 0.6231, 0.0389], ["Al", 0.0164, 0.2395, 0.9989], ["In", 0.2317, 0.0276, 0.9976], ["Al", 0.0169, 0.7197, 0.9995], ["In", 0.2315, 0.5008, 0.0052], ["Al", 0.5199, 0.2402, 0.9971], ["In", 0.7194, 0.0162, 0.0017], ["Al", 0.5179, 0.7259, 0.9984], ["In", 0.7414, 0.5129, 0.0001], ["O", 0.719, 0.6746, 0.7665], ["Ba", 0.2965, 0.8329, 0.631], ["O", 0.0932, 0.9397, 0.6367], ["Ba", 0.3982, 0.81, 0.73], ["Ba", 0.5152, 0.7655, 0.4435], ["O", 0.4672, 0.7711, 0.9586], ["O", 0.4604, 0.7115, 0.79], ["O", 0.2948, 0.6336, 0.7193], ["O", 0.3707, 0.1093, 0.8239], ["O", 0.0383, 0.8221, 0.7339], ["Ba", 0.4937, 0.662, 0.8966], ["Ba", 0.2892, 0.5507, 0.4557], ["O", 0.1987, 0.481, 0.5159], ["O", 0.2632, 0.2279, 0.4358], ["Ba", 0.7661, 0.5052, 0.4349], ["Ba", 0.9952, 0.9993, 0.5229], ["Ba", 0.7722, 0.9086, 0.7698], ["O", 0.0817, 0.2535, 0.8318], ["Ba", 0.015, 0.9961, 0.6944], ["O", 0.1564, 0.4844, 0.8094], ["O", 0.1781, 0.769, 0.8826], ["O", 0.1256, 0.6117, 0.4], ["O", 0.6627, 0.5444, 0.6699], ["Hf", 0.7492, 0.1407, 0.7007], ["Ba", 0.2551, 0.0022, 0.4277], ["Ba", 0.7398, 0.5512, 0.6059], ["Ba", 0.4318, 0.5558, 0.6597], ["O", 0.8694, 0.1128, 0.4851], ["Hf", 0.5987, 0.6238, 0.7984], ["O", 0.2769, 0.775, 0.4308], ["Ba", 0.2991, 0.3149, 0.8421], ["Ba", 0.6136, 0.4632, 0.5182], ["Ba", 0.9066, 0.3459, 0.5488], ["O", 0.0692, 0.7444, 0.8052], ["Ba", 0.4051, 0.6283, 0.5521], ["Ba", 0.8988, 0.1247, 0.8423], ["O", 0.2415, 0.4467, 0.9544], ["Ba", 0.9725, 0.9766, 0.9511], ["O", 0.2165, 0.6403, 0.6343], ["O", 0.4593, 0.6112, 0.4887], ["O", 0.7886, 0.7541, 0.6313], ["Ba", 0.7465, 0.997, 0.4401], ["Hf", 0.0418, 0.4228, 0.8418], ["O", 0.6387, 0.6507, 0.847], ["Ba", 0.7547, 0.2886, 0.9417], ["O", 0.1068, 0.1392, 0.9808], ["O", 0.6772, 0.0412, 0.8109], ["Ba", 0.049, 0.2835, 0.761], ["O", 0.7104, 0.3324, 0.569], ["O", 0.3042, 0.2243, 0.904], ["O", 0.8613, 0.2908, 0.8859], ["O", 0.9652, 0.4473, 0.4183], ["O", 0.0165, 0.4706, 0.721], ["O", 0.9566, 0.1527, 0.572], ["Hf", 0.0851, 0.8922, 0.7784], ["Ba", 0.1425, 0.1249, 0.5995], ["O", 0.2458, 0.9132, 0.8004], ["Ba", 0.2515, 0.6822, 0.828], ["O", 0.8171, 0.4918, 0.5], ["Ba", 0.7486, 0.7765, 0.5127], ["Ba", 0.9656, 0.7791, 0.601], ["O", 0.7826, 0.5051, 0.9476], ["Ba", 0.7666, 0.4558, 0.856], ["O", 0.6149, 0.9369, 0.4919], ["Ba", 0.9803, 0.7873, 0.8633], ["O", 0.6993, 0.1862, 0.6551], ["O", 0.9613, 0.7617, 0.9596], ["O", 0.2946, 0.245, 0.7636], ["Ba", 0.1896, 0.4676, 0.5966], ["O", 0.78, 0.9774, 0.7057], ["Ba", 0.1123, 0.6465, 0.692], ["O", 0.418, 0.4509, 0.598], ["O", 0.2647, 0.9634, 0.9488], ["O", 0.6342, 0.2044, 0.7321], ["O", 0.1238, 0.6284, 0.9869], ["O", 0.9502, 0.9559, 0.8008], ["Hf", 0.2888, 0.0791, 0.7788], ["O", 0.5794, 0.0682, 0.5758], ["Ba", 0.6122, 0.8429, 0.5952], ["O", 0.0432, 0.0329, 0.4154], ["O", 0.5087, 0.2659, 0.4975], ["Ba", 0.079, 0.2232, 0.9118], ["Ba", 0.9661, 0.2353, 0.4386], ["Ba", 0.9501, 0.5921, 0.772], ["Ba", 0.9987, 0.7776, 0.4344], ["Ba", 0.2458, 0.7516, 0.9447], ["O", 0.394, 0.4122, 0.4022], ["O", 0.9059, 0.4069, 0.8068], ["O", 0.2334, 0.1037, 0.5369], ["O", 0.1187, 0.306, 0.6345], ["O", 0.9541, 0.3065, 0.9643], ["O", 0.4843, 0.7848, 0.67], ["Ba", 0.3413, 0.475, 0.7575], ["Ba", 0.5651, 0.2043, 0.7931], ["O", 0.5746, 0.5799, 0.4075], ["O", 0.6339, 0.1031, 0.3894], ["O", 0.3958, 0.8302, 0.5755], ["O", 0.7476, 0.2787, 0.4264], ["O", 0.7587, 0.7495, 0.4345], ["Ba", 0.6766, 0.1368, 0.5186], ["Ba", 0.007, 0.5897, 0.5169], ["Hf", 0.3557, 0.3617, 0.9277], ["O", 0.9597, 0.5447, 0.5815], ["O", 0.6139, 0.1412, 0.9803], ["O", 0.4627, 0.9769, 0.4163], ["Ba", 0.0127, 0.5091, 0.9334], ["Ba", 0.6944, 0.7527, 0.6861], ["Ba", 0.2404, 0.9866, 0.8763], ["O", 0.8315, 0.9, 0.5628], ["O", 0.1356, 0.4093, 0.8848], ["Ba", 0.2888, 0.2797, 0.5052], ["O", 0.4186, 0.4569, 0.8911], ["O", 0.1359, 0.0478, 0.7538], ["O", 0.4444, 0.8702, 0.8841], ["Ba", 0.4859, 0.9823, 0.9401], ["O", 0.5649, 0.4632, 0.7897], ["O", 0.6251, 0.657, 0.5606], ["Ba", 0.7554, 0.7365, 0.9436], ["Ba", 0.4239, 0.2014, 0.7056], ["Ba", 0.4209, 0.9872, 0.5341], ["O", 0.9504, 0.557, 0.865], ["Ba", 0.9563, 0.3676, 0.6656], ["Ba", 0.4967, 0.918, 0.8246], ["Ba", 0.5501, 0.2711, 0.604], ["O", 0.4592, 0.3995, 0.709], ["O", 0.0152, 0.0101, 0.8882], ["O", 0.8718, 0.8987, 0.3898], ["O", 0.7555, 0.9487, 0.9535], ["Ba", 0.7947, 0.0728, 0.6016], ["Ba", 0.5143, 0.2412, 0.4342], ["O", 0.4169, 0.0314, 0.7511], ["Ba", 0.6632, 0.4342, 0.723], ["O", 0.9741, 0.7909, 0.4963], ["O", 0.4712, 0.3142, 0.9616], ["O", 0.9014, 0.2051, 0.7082], ["O", 0.6398, 0.6522, 0.9902]]}, "definitions": "The barrier for holes is the channel's valence edge less the insulator's, and that for electrons is the insulator's conduction edge less the channel's. By our own rule, the glass's valence edge passes over one filled level for every 20 anions, which in oxides usually puts it 0.2 to 0.7 eV under the highest, and with nitrogen can put it further. Its conduction edge passes over up to as many empty levels that are spread over fewer than ten atoms.", "run_times": ["r²SCAN and HSE06 on the channel's crystal in our DFT code (8 atoms): 322 s on 16 vCPUs (Intel Xeon).", "melt, quench and vibrations of the glass with PET-MAD, 6 runs (90 atoms): 1,474 to 1,768 s each on 4 vCPUs (AMD EPYC).", "r²SCAN relaxation of the glass in our DFT code, 6 runs (90 atoms): 145 to 684 s each on 16 vCPUs (AMD EPYC).", "levels of the glass in our DFT code, once with HSE06 and twice with dielectric-dependent PBE0, 6 runs (90 atoms): 370 to 619 s each on 16 vCPUs (AMD EPYC, Intel Xeon).", "melt and quench of the insulator on the channel with PET-MAD, 10 runs (224 atoms): 438 to 1,034 s each on 16 vCPUs (AMD EPYC, Intel Xeon).", "r²SCAN relaxation of the stack in our DFT code, 10 runs (224 atoms): 404 to 676 s each on 16 vCPUs (AMD EPYC, Intel Xeon)."]}